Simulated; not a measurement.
{"formula": "MgPt4Ga2Al", "space_group": "R-3m", "property": "Bader charges", "method": {"name": "r²SCAN, with Bader's analysis of the density", "program": "our DFT code", "known_error": "In our tests on over 100 crystals, our DFT code's and VASP's mean charges of an element differed by 0.01 e in the median, and by about 0.3 e at most, in perchlorates, where our DFT code's match a calculation with all the electrons."}, "notes": ["Sites are numbered by element in the order of the structure's list, and are given only where an element's atoms differ by 0.05 e or more.", "A Bader charge is not an oxidation state: in a salt it's usually smaller, and in an alloy it also counts how the atoms share the space.", "Our own script averages the atoms' charges, and gives any maximum of the density on a bond between two like atoms of a non-metal or metalloid to those atoms.", "Electrons between the atoms, as in an electride, count as an atom's unless the density has a maximum there.", "The values leave out spin–orbit coupling."], "structure": {"cell": {"a": 4.336, "c": 22.243}, "sites": [["Mg", "3a", 0, 0, 0], ["Pt", "6c", 0, 0, 0.1312], ["Pt", "6c", 0, 0, 0.3903], ["Ga", "6c", 0, 0, 0.2583], ["Al", "3b", 0, 0, 0.5]], "relaxed_in": "r²SCAN", "starting_structure": "a calculated one from the Alexandria database"}, "values": {"mean_charges_e": {"Mg": 1.65, "Pt": -1.34, "Ga": 0.73, "Al": 2.24}, "charges_of_unlike_sites_e": {"Pt1": -1.17, "Pt2": -1.5}, "mean_basin_volumes_Å3": {"Mg": 5.3, "Pt": 21.8, "Ga": 11.8, "Al": 4.5}}, "ground_state": {"method": "r²SCAN", "program": "our DFT code", "energy_above_hull_meV_per_atom": 83, "magnetic_order": "none"}, "run_times": {"this_property": ["Our DFT code, r²SCAN single point with Bader charges (8 atoms, 864 k-points): 56 s on 4 vCPUs (Intel Xeon)."]}}